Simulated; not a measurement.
{"formula": "BaFe2Cl8", "space_group": "C2/c", "property": "one free layer's structure and bands, and the energy to peel it off the crystal", "method": {"name": "r²SCAN+U+rVV10 (U = 2.5 eV on Fe), with HSE06 for the gap that is marked so", "program": "dft", "known_error": "Layers with moments or a Hubbard U are all but untested against measurement, and in our tests of r²SCAN+rVV10 on others its exfoliation energies lay within the wide scatter of measurements for three crystals and 35% under the one measurement for a fourth, the gaps of 11 monolayers were on average a fifth narrower than tunnelling spectra give on a substrate (which itself narrows them), and the ionisation energies of three dichalcogenides were within 0.15 eV of the usual values on a substrate, so that with the narrow gaps their affinities came out 0.4 to 0.6 eV too large, while wide-gap BN's ionisation energy was 1.5 eV too small. Those tests were all without HSE06."}, "notes": ["The layer's gap and levels depend on the Hubbard U, and on the program: in our tests on three such layers, two programs' gaps differed by 0.03 to 0.5 eV.", "The layer's values leave out spin–orbit coupling.", "The free layer keeps the order of spins that it has within the crystal, and no other was tried.", "The shortest contact between the crystal's layers is Cl–Cl.", "The layer was relaxed with about 14 Å of vacuum between its images, keeping its symmetry, and wasn't tested for distortions or unstable vibrations. Its cell is converged to about 0.3% by its stress, with any steps made between relaxations in fixed cells.", "The space group and the ground state are the bulk crystal's, as are the sizes of the errors in the later notes, though their warnings about the method hold for the layer too.", "The remaining notes are on the crystal's structure and ground state.", "In our tests on five chlorides and bromides, the gap in r²SCAN with a U was up to 1.5 eV too narrow.", "r²SCAN+U+rVV10 can choose the wrong magnetic order, or give one to a crystal that really has none."], "caution": "Some of these results are doubtful; see the notes after them.", "values": {"exfoliation_energy_meV_per_Å2": 8.0, "exfoliation_energy_meV_per_atom": 34, "layer_band_gap_eV": 2.9, "layer_gap_is_direct": true, "layer_valence_top_at": "Γ", "layer_conduction_bottom_at": "Γ", "layer_band_gap_hse06_eV": 3.78, "layer_ionisation_energy_eV": 8.33, "layer_electron_affinity_eV": 5.43, "layer_magnetic_order": "antiferromagnetic", "layer_thickness_between_outermost_nuclei_Å": 5.23, "layer_strain_when_freed_percent": {"least": -1.4, "greatest": -0.4}, "layer_spacing_in_the_crystal_Å": 7.12, "shortest_contact_between_layers_Å": 3.5}, "structure": {"free_layer": {"layer_group_in_its_standard_setting": "p2/b11", "cell": {"a": 7.217, "b": 12.602, "gamma": 90.0}, "columns": ["element", "x", "y", "height_Å", "moment_within_its_sphere_μB"], "atoms": [["Ba", 0.3534, 0.25, 0.0, 0.0], ["Ba", 0.6466, 0.75, 0.0, 0.0], ["Fe", 0.2291, 0.9191, -1.519, -3.9], ["Fe", 0.7709, 0.419, -1.519, 3.9], ["Fe", 0.2291, 0.581, 1.519, 3.9], ["Fe", 0.7709, 0.081, 1.519, -3.9], ["Cl", 0.4509, 0.835, -2.613, -0.15], ["Cl", 0.5491, 0.335, -2.613, 0.15], ["Cl", 0.2129, 0.0866, -2.144, -0.14], ["Cl", 0.7871, 0.5866, -2.144, 0.14], ["Cl", 0.0435, 0.3454, -1.869, 0.14], ["Cl", 0.9565, 0.8454, -1.869, -0.14], ["Cl", 0.3064, 0.5929, -0.623, 0.14], ["Cl", 0.6936, 0.0929, -0.623, -0.14], ["Cl", 0.3064, 0.9071, 0.623, -0.14], ["Cl", 0.6936, 0.4071, 0.623, 0.14], ["Cl", 0.0435, 0.1546, 1.869, -0.14], ["Cl", 0.9565, 0.6546, 1.869, 0.14], ["Cl", 0.2129, 0.4134, 2.144, 0.14], ["Cl", 0.7871, 0.9134, 2.144, -0.14], ["Cl", 0.4509, 0.665, 2.613, 0.15], ["Cl", 0.5491, 0.165, 2.613, -0.15]], "relaxed_in": "r²SCAN+U+rVV10 (U = 2.5 eV on Fe)"}, "bulk_crystal": {"cell": {"a": 19.551, "b": 7.243, "c": 12.785, "beta": 133.29}, "sites": [["Ba", "4e", 0, 0.134, 0.25], ["Fe", "8f", 0.1008, 0.2827, 0.6853], ["Cl", "8f", 0.0487, 0.2006, 0.9562], ["Cl", "8f", 0.1256, 0.4408, 0.2782], ["Cl", "8f", 0.1444, 0.2844, 0.5656], ["Cl", "8f", 0.18, 0.0694, 0.8545]], "relaxed_in": "r²SCAN+U+rVV10 (U = 2.5 eV on Fe)", "starting_structure": "a calculated one from the Alexandria database"}}, "ground_state": {"method": "r²SCAN+U+rVV10", "program": "dft", "energy_above_hull_meV_per_atom": 37, "magnetic_order": "antiferromagnetic"}, "notes_on_the_results": {"notes": ["Where the edges lie is less sure than the gap, since other valleys may come close.", "In HSE06, by the DFT code, at the same positions and without spin–orbit coupling, the layer's gap is 3.78 eV. The crystal's gap in HSE06 is 3.67 eV.", "Another pattern of opposed spins may be lower in the crystal.", "The remaining notes are on the crystal's structure and ground state.", "The crystal's relaxation moved far from the starting structure."]}, "run_times": {"this_property": ["r²SCAN+U+rVV10 single point, 12 runs (22 atoms, spin-polarised): from 10 s to 50 s (both of those: 32 k-points) on 16 vCPUs, summing to 5.8 min.", "r²SCAN+U+rVV10 relaxation in a fixed cell, 5 runs (22 atoms, 8 k-points, spin-polarised, cell with vacuum): from 37 s (4 steps) to 2.5 min (5 steps) on 16 vCPUs (Intel Xeon), summing to 5.8 min.", "r²SCAN+U+rVV10 single point with band energies, 2 runs (22 atoms, 8 k-points, spin-polarised, cell with vacuum): 85 s (bands at 76 k-points) and 3.0 min (bands at 43 k-points) on 16 vCPUs.", "HSE06 single point with band energies, 2 runs (22 atoms, spin-polarised): 82 s (16 k-points, bands at 5 k-points) and 2.3 min (4 k-points, bands at 7 k-points, cell with vacuum) on 32 vCPUs (Intel Xeon).", "Together these used 6.2 vCPU-hours."]}}